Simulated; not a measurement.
{"formula": "Ba2ZnGeN", "space_group": "P2_1/m", "property": "electric field gradients and quadrupole couplings", "method": {"name": "r²SCAN+rVV10", "program": "dft", "known_error": "In our tests on 74 crystals, none a known magnet or with a U, 83 quadrupole couplings lay typically 10% from the measured ones, but small ones can be far off, and in four salts with nearly degenerate d orbitals Fe's Mössbauer splittings were mostly 1.6 to 3 times too large."}, "notes": ["The gradients are for atoms at rest. Vzz is the tensor's principal value of largest size. A coupling is the size of eQVzz/h, for the isotope's tabulated quadrupole moment Q (Stone, IAEA, INDC(NDS)-0833, 2021). A site's number counts its element's sites in the structure's order.", "The gradients are those of the magnetic state, whose order, uneven filling of the orbitals or slight distortion can give a site a gradient or an asymmetry that the structure's symmetry forbids. Where it makes a site's atoms differ, the largest is given. An NQR line leaves out the hyperfine field of that order, which would split it."], "caution": "Some of these results are doubtful; see the notes after them.", "structure": {"cell": {"a": 7.41, "b": 3.987, "c": 9.437, "beta": 108.91}, "sites": [["Ba", "2e", 0.1861, 0.25, 0.3772], ["Ba", "2e", 0.2025, 0.25, 0.9638], ["Zn", "2e", 0.5487, 0.25, 0.7555], ["Ge", "2e", 0.6694, 0.25, 0.3015], ["N", "2e", 0.8214, 0.25, 0.8303]], "relaxed_in": "r²SCAN+rVV10", "starting_structure": "a calculated one from the Alexandria database"}, "values": {"sites": {"Ba1": {"Vzz_1e21_V_per_m2": -7.5, "asymmetry": 0.84, "isotope": "137Ba", "quadrupole_coupling_size_MHz": 42.8, "highest_NQR_line_MHz": 23.8}, "Ba2": {"Vzz_1e21_V_per_m2": 7.04, "asymmetry": 0.52, "isotope": "137Ba", "quadrupole_coupling_size_MHz": 40.2, "highest_NQR_line_MHz": 21.0}, "Zn": {"Vzz_1e21_V_per_m2": -13.0, "asymmetry": 0.74, "isotope": "67Zn", "quadrupole_coupling_size_MHz": 38.3, "highest_NQR_line_MHz": 10.6}, "Ge": {"Vzz_1e21_V_per_m2": 12.3, "asymmetry": 0.8, "isotope": "73Ge", "quadrupole_coupling_size_MHz": 58.3, "highest_NQR_line_MHz": 9.19}, "N": {"Vzz_1e21_V_per_m2": 1.68, "asymmetry": 0.16, "Vzz_axis": "towards a neighbouring Zn", "isotope": "14N", "quadrupole_coupling_size_MHz": 0.83, "highest_NQR_line_MHz": 0.655}}}, "ground_state": {"method": "r²SCAN+rVV10", "program": "dft", "energy_above_hull_meV_per_atom": 62, "magnetic_order": "ferromagnetic", "kind_of_order_is_decided_in_this_method": false}, "notes_on_the_results": {"notes": ["By Löwdin's projections, N's p orbital along the axis of Vzz holds 1.42 electrons, and the two across it 1.44 each on average. These counts move charge from anions to cations, so they compare only between sites with like neighbours, and to about 0.03 electron. In our tests an imbalance of under 0.2 electron followed the gradient poorly.", "At Ba1, Ba2, Zn and Ge, a coarser mesh of k-points may change the gradient by up to a quarter, or by 0.04 × 10²¹ V/m² where it is small.", "Where the asymmetry is near 1, Vzz's sign and axis say little.", "The remaining notes are on the crystal's structure and ground state.", "The magnetic order is undecided, since the lowest states are too close to rank with confidence. DFT often gives a metal weak moments that the real one lacks, so this one's may not be real."]}, "run_times": {"this_property": ["r²SCAN+rVV10 single point with electric field gradients, 2 runs (10 atoms, spin-polarised): 88 s (704 k-points) and 2.5 min (1,512 k-points) on 16 vCPUs (AMD EPYC).", "r²SCAN+rVV10 single point (10 atoms, 336 k-points, spin-polarised): 64 s on 16 vCPUs (AMD EPYC).", "Together these used 80 vCPU-minutes."]}}